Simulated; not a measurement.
{"formula": "Al3BC3", "space_group": "P6_3/mmc", "property": "band gap", "method": {"name": "HSE06, without phonons or spin–orbit coupling, but for the values that name the coupling", "program": "dft", "known_error": "In our tests on 150 semiconductors to which it gave 1 to 4 eV, HSE06 missed the measured gap by 0.3 eV on average, and was up to about 1 eV too narrow in ionic ones."}, "caution": "The crystal's structure or ground state is in some doubt; see the notes after the results.", "structure": {"cell": {"a": 3.411, "c": 15.781}, "sites": [["Al", "2b", 0, 0, 0.25], ["Al", "4f", "1/3", "2/3", 0.1222], ["B", "2a", 0, 0, 0], ["C", "2c", "1/3", "2/3", 0.25], ["C", "4e", 0, 0, 0.091]], "relaxed_in": "r²SCAN", "starting_structure": "a calculated one from the Materials Project"}, "values": {"band_gap_eV": 2.63, "gap_type": "indirect", "valence_top_at": "Γ", "conduction_bottom_at": "M", "least_direct_gap_eV": 3.23, "least_direct_gap_at": "M", "band_gap_with_spin_orbit_eV": 2.62}, "ground_state": {"method": "r²SCAN", "program": "dft", "energy_above_hull_meV_per_atom": 6, "band_gap_eV": 2.14, "magnetic_order": "none"}, "notes_on_the_results": {"notes": ["The gap with spin–orbit coupling is HSE06's, less the 0.01 eV that the coupling takes from the gap in r²SCAN on this structure.", "The remaining notes are on the crystal's structure and ground state.", "The crystal lies 6 meV per atom above another structure of this formula, one from the Materials Project in space group P6_3cm."]}, "run_times": {"this_property": ["HSE06 single point with band energies (14 atoms, 98 k-points, bands at 3 k-points): 8 s on 16 vCPUs (AMD EPYC).", "r²SCAN+SOC single point with band energies (14 atoms, 98 k-points, with a search for the band edges over many further k-points): 7 s on 16 vCPUs (AMD EPYC).", "Together these used 4.0 vCPU-minutes.", "Of these, the runs added for a study of the band edges with spin–orbit coupling (methods run: r²SCAN+SOC) used 1.9 vCPU-minutes.", "A calculation may also rest on runs that weren't added for it."]}}